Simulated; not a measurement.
{"material": "amorphous SiO₂/largely crystalline HfO₂ with an oxide layer of 50% Be and 50% Ge", "family": "dipole layers between amorphous silica and largely crystalline hafnia", "design": {"dopant": "Be", "codopant": "Ge", "share": 50}, "added_cations_1e14_per_cm2": {"Be": 3.63, "Ge": 3.63}, "method": "Learned potentials made this structure. NEP89 quenched the two films, and PET-MAD relaxed them, and then, with every mass set to 25 u, melted the middle of the stack at 5000 K, held it at 3200 K for 4.5 ps, cooled it to 1400 K in 9 ps and then to 100 K, and relaxed it. r²SCAN at 500 eV (PAW, Γ point, dipole correction) then relaxed it for up to 12 steps, towards 0.12 eV/Å. Atoms tagged 0 stayed where the potentials put them, and those tagged 2 moved as one body. The undoped stacks' and crystalline oxides' values were calculated beforehand in the DFT code, with the same PAW files. A threshold shift is the vacuum step of a blank, which is the same stack with a layer of HfO₂, less this stack's.", "check_against_measurements": "This method missed its check: for six elements, differences between mean shifts were 0.32 V off, where 0.25 was allowed and predicting no change gives 0.44. That supports a large change's direction, and not its size. The other quantities are unchecked. No measured shift was compared for Be. No measured shift was compared for Ge.", "limits": "There is no silicon channel, gate metal or fixed charge, and the layer was put at the interface by hand. The potentials have no explicit long-range electrostatics. PET-MAD's energies favour large dipoles more than r²SCAN's do, so it probably exaggerates differences between layers. The slab's free faces can set its gap. The melt's height is fixed by an assumed volume for each oxide, which the added thickness mostly repeats.", "note": "This is one small glass. Its step scatters from glass to glass by 0.6 to 1.2 V, depending on the layer, so only the mean of many is a prediction. A state's shares are as the DFT code divides it among the atoms, and another division would give other shares.", "zero_of_the_shifts": "The blank only adds HfO₂ to HfO₂, which should shift nothing, yet its vacuum step lies 0.26 ± 0.05 V from that of the stack with no layer, for an unknown cause. So the zero of these shifts is unsure by about that much, and those from the blank were mostly more negative than the measured ones.", "threshold_shift_of_all_cells_V": {"mean": 0.158, "standard_error": 0.072, "cells": 126, "mean_from_the_stack_with_no_layer": 0.423}, "r2SCAN": {"vacuum_step_hafnia_less_silica_eV": -1.789, "slab_gap_eV": 4.123, "highest_filled_state_shares": {"O": 0.95, "Si": 0.01, "Hf": 0.02, "Ge": 0.01, "Be": 0.0}, "lowest_empty_state_shares": {"O": 0.55, "Si": 0.01, "Hf": 0.16, "Ge": 0.26, "Be": 0.02}, "threshold_shift_V": 0.494, "largest_force_left_eV_per_angstrom": 0.075, "dopants": {"Be": {"effective_coordination_number": 2.9, "oxygen_bond_angstrom": 1.564, "share_of_its_oxygens_on_Si": 0.2, "share_of_its_oxygens_on_Hf": 0.7}, "Ge": {"effective_coordination_number": 3.88, "oxygen_bond_angstrom": 1.75, "share_of_its_oxygens_on_Si": 0.27, "share_of_its_oxygens_on_Hf": 0.53}}, "Si_O_Si_bridges": 42, "oxygens_on_one_Si": 12, "O_O_bonds": 0}, "structure_from_the_learned_potentials": {"cell_angstrom": [10.5, 10.5, 28.0], "elements": "O O Si O O O O Si O O O Si O O O Si O Si Si O O O O O O O Si O Si Si O O O Si O O Si O Si O Si O O O O Si O O Si O Si O O O O Si O O Si O O Si Si O O Si Si O Si Si O O O O Hf O O O O O O O O O Hf Hf O Hf Hf O O Hf O Hf O O O Hf O Hf Hf O O O O O O Hf Hf O O O Hf Hf O O Hf O Hf O O Hf O O O Hf O O O O Hf Hf O Hf O O O Hf O O O O Hf Hf Ge O O O O Be O Ge Ge Be Be O Ge Be O O O O O O", "tags": "10001001100001100100101100100110101011111001100111110011100001001111001122121112221222121112211211212121222122111212121122221221111222112111212111111111111111111111", "positions_angstrom": [[6.511, 8.949, 9.75], [10.329, 9.98, 5.321], [3.38, 1.358, 6.024], [6.757, 5.049, 8.218], [0.706, 9.322, 9.854], [6.169, 8.656, 5.521], [4.841, 9.188, 7.703], [2.81, 9.279, 13.517], [7.486, 5.854, 12.022], [3.032, 5.545, 5.096], [8.821, 7.913, 5.397], [7.364, 7.682, 6.064], [7.902, 3.769, 6.249], [8.573, 7.297, 10.066], [3.714, 1.756, 10.39], [0.332, 0.782, 6.14], [10.494, 8.426, 7.429], [4.408, 2.013, 8.922], [10.331, 9.633, 8.519], [9.469, 2.91, 8.245], [9.188, 4.795, 10.302], [4.723, 3.605, 8.845], [5.458, 5.571, 10.459], [5.652, 0.919, 8.871], [10.488, 4.592, 6.541], [1.016, 7.548, 5.13], [10.154, 3.7, 9.595], [3.54, 8.05, 5.758], [9.413, 3.357, 6.685], [5.901, 5.514, 12.037], [0.135, 1.986, 13.412], [0.295, 0.471, 7.743], [0.289, 2.805, 10.799], [10.304, 8.426, 5.799], [5.142, 6.509, 13.005], [1.853, 0.997, 5.704], [0.879, 9.679, 11.431], [8.796, 5.516, 14.595], [4.381, 0.591, 11.344], [5.725, 3.916, 12.448], [1.053, 2.115, 12.076], [9.912, 2.078, 5.817], [6.963, 6.157, 5.761], [6.826, 3.263, 10.201], [0.891, 4.587, 9.008], [3.625, 4.202, 5.862], [1.872, 6.428, 7.262], [9.93, 6.59, 12.254], [7.868, 8.381, 9.12], [4.294, 9.804, 10.364], [5.963, 4.415, 9.452], [2.476, 2.788, 12.592], [3.558, 1.579, 7.631], [3.666, 2.724, 5.173], [5.789, 1.31, 11.789], [5.332, 9.822, 9.102], [2.046, 8.786, 12.172], [4.324, 0.111, 5.557], [2.386, 6.914, 5.778], [5.187, 4.408, 6.23], [7.48, 7.823, 7.664], [7.577, 5.008, 15.501], [4.714, 9.126, 6.102], [2.556, 3.998, 7.086], [9.59, 0.151, 14.929], [8.817, 6.121, 11.157], [6.626, 2.743, 11.726], [4.159, 10.29, 12.886], [6.7, 4.818, 6.607], [1.29, 4.928, 7.497], [10.036, 9.61, 12.291], [8.788, 9.7, 8.95], [6.344, 5.686, 22.84], [1.094, 8.44, 21.079], [0.876, 1.196, 15.457], [1.086, 5.713, 20.888], [8.138, 4.995, 17.105], [7.937, 9.683, 16.969], [7.313, 3.494, 15.036], [4.598, 8.442, 21.067], [4.596, 0.467, 20.882], [6.344, 0.436, 22.835], [3.662, 4.674, 14.304], [2.842, 5.688, 22.834], [9.847, 9.56, 21.377], [8.092, 1.723, 22.472], [2.788, 4.604, 19.167], [8.093, 6.972, 22.469], [0.981, 0.738, 18.82], [9.146, 8.352, 14.548], [4.771, 1.912, 14.418], [4.594, 1.725, 22.466], [4.593, 3.191, 21.077], [4.481, 0.795, 18.868], [6.265, 4.55, 18.916], [9.844, 8.125, 22.904], [1.303, 10.257, 17.022], [8.154, 0.442, 18.761], [6.342, 8.128, 22.891], [4.494, 6.086, 18.53], [4.594, 6.977, 22.461], [2.82, 1.897, 18.934], [6.342, 2.878, 22.901], [4.289, 7.54, 16.903], [1.09, 3.188, 21.076], [9.841, 5.683, 22.84], [8.1, 8.437, 21.079], [6.009, 8.826, 17.182], [9.839, 4.307, 21.369], [9.84, 2.876, 22.897], [3.99, 5.024, 16.949], [10.059, 4.673, 19.17], [9.715, 3.376, 17.592], [2.84, 4.308, 21.369], [2.692, 9.838, 19.25], [2.847, 8.127, 22.89], [2.642, 8.694, 17.552], [9.847, 0.435, 22.848], [8.54, 2.106, 14.2], [2.892, 7.208, 19.027], [2.841, 2.877, 22.896], [2.847, 9.56, 21.365], [8.099, 0.462, 20.891], [4.595, 5.712, 20.884], [1.088, 4.803, 17.038], [1.092, 1.724, 22.468], [2.848, 0.436, 22.833], [4.342, 10.023, 17.355], [1.985, 10.377, 14.364], [7.829, 2.294, 17.457], [2.822, 3.374, 17.407], [6.344, 4.309, 21.371], [8.09, 3.184, 21.077], [1.091, 6.974, 22.468], [1.002, 2.266, 17.405], [0.837, 6.47, 14.737], [8.091, 5.712, 20.887], [1.202, 5.89, 18.815], [2.448, 2.577, 15.47], [9.697, 1.852, 18.966], [1.089, 0.465, 20.887], [6.33, 9.742, 19.061], [6.35, 9.56, 21.366], [4.43, 6.374, 14.862], [6.35, 2.956, 18.114], [1.076, 7.303, 17.294], [1.522, 0.672, 11.507], [6.313, 6.014, 15.496], [3.333, 8.07, 14.417], [0.976, 6.174, 16.187], [6.384, 6.975, 18.222], [5.518, 0.334, 14.242], [3.427, 3.0, 14.049], [7.228, 5.684, 18.196], [8.762, 9.52, 15.667], [4.788, 2.472, 17.454], [9.823, 6.768, 13.999], [9.668, 9.595, 13.717], [8.078, 2.606, 12.352], [5.64, 9.417, 15.238], [7.204, 0.631, 14.094], [9.842, 9.867, 19.223], [6.321, 1.72, 19.357], [9.848, 2.668, 15.694]]}, "structure_after_r2SCAN": {"cell_angstrom": [10.5, 10.5, 28.0], "elements": "O O Si O O O O Si O O O Si O O O Si O Si Si O O O O O O O Si O Si Si O O O Si O O Si O Si O Si O O O O Si O O Si O Si O O O O Si O O Si O O Si Si O O Si Si O Si Si O O O O Hf O O O O O O O O O Hf Hf O Hf Hf O O Hf O Hf O O O Hf O Hf Hf O O O O O O Hf Hf O O O Hf Hf O O Hf O Hf O O Hf O O O Hf O O O O Hf Hf O Hf O O O Hf O O O O Hf Hf Ge O O O O Be O Ge Ge Be Be O Ge Be O O O O O O", "tags": "10001001100001100100101100100110101011111001100111110011100001001111001122121112221222121112211211212121222122111212121122221221111222112111212111111111111111111111", "positions_angstrom": [[6.494, 8.991, 9.755], [10.329, 9.98, 5.321], [3.38, 1.358, 6.024], [6.757, 5.049, 8.218], [0.682, 9.293, 9.844], [6.169, 8.656, 5.521], [4.841, 9.188, 7.703], [2.668, 9.308, 13.477], [7.406, 5.851, 12.007], [3.032, 5.545, 5.096], [8.821, 7.913, 5.397], [7.364, 7.682, 6.064], [7.902, 3.769, 6.249], [8.508, 7.318, 10.058], [3.628, 1.763, 10.352], [0.332, 0.782, 6.14], [10.494, 8.426, 7.429], [4.386, 2.026, 8.919], [10.331, 9.633, 8.519], [9.469, 2.91, 8.245], [9.132, 4.818, 10.269], [4.723, 3.605, 8.845], [5.412, 5.614, 10.412], [5.632, 0.935, 8.899], [10.488, 4.592, 6.541], [1.016, 7.548, 5.13], [10.113, 3.73, 9.574], [3.54, 8.05, 5.758], [9.413, 3.357, 6.685], [5.812, 5.536, 11.996], [0.002, 1.98, 13.358], [0.295, 0.471, 7.743], [0.193, 2.807, 10.771], [10.304, 8.426, 5.799], [5.032, 6.525, 12.958], [1.853, 0.997, 5.704], [0.77, 9.689, 11.408], [8.656, 5.631, 14.632], [4.282, 0.599, 11.303], [5.611, 3.936, 12.39], [0.938, 2.112, 12.036], [9.912, 2.078, 5.817], [6.963, 6.157, 5.761], [6.787, 3.283, 10.189], [0.871, 4.602, 9.008], [3.625, 4.202, 5.862], [1.872, 6.428, 7.262], [9.836, 6.601, 12.219], [7.84, 8.416, 9.11], [4.232, 9.807, 10.332], [5.94, 4.44, 9.438], [2.35, 2.803, 12.526], [3.558, 1.579, 7.631], [3.666, 2.724, 5.173], [5.68, 1.322, 11.773], [5.304, 9.837, 9.099], [1.902, 8.777, 12.161], [4.324, 0.111, 5.557], [2.386, 6.914, 5.778], [5.187, 4.408, 6.23], [7.48, 7.823, 7.664], [7.388, 5.083, 15.441], [4.714, 9.126, 6.102], [2.556, 3.998, 7.086], [9.407, 0.19, 14.864], [8.73, 6.128, 11.125], [6.517, 2.756, 11.692], [4.015, 10.31, 12.834], [6.7, 4.818, 6.607], [1.29, 4.928, 7.497], [9.896, 9.659, 12.22], [8.782, 9.719, 8.935], [6.058, 5.683, 22.707], [0.808, 8.437, 20.947], [0.696, 1.226, 15.361], [0.8, 5.709, 20.755], [7.892, 5.002, 17.055], [7.707, 9.68, 16.86], [7.14, 3.588, 14.91], [4.312, 8.439, 20.935], [4.31, 0.464, 20.75], [6.058, 0.433, 22.703], [3.493, 4.7, 14.199], [2.556, 5.684, 22.701], [9.561, 9.557, 21.244], [7.806, 1.72, 22.34], [2.515, 4.607, 19.06], [7.807, 6.969, 22.337], [0.724, 0.731, 18.693], [8.97, 8.404, 14.449], [4.604, 1.937, 14.358], [4.308, 1.722, 22.334], [4.307, 3.188, 20.944], [4.23, 0.787, 18.736], [5.994, 4.519, 18.802], [9.558, 8.122, 22.772], [1.064, 10.257, 16.909], [7.89, 0.438, 18.629], [6.056, 8.124, 22.759], [4.231, 6.086, 18.437], [4.308, 6.974, 22.328], [2.572, 1.886, 18.828], [6.056, 2.874, 22.768], [4.062, 7.529, 16.822], [0.804, 3.185, 20.944], [9.555, 5.68, 22.707], [7.814, 8.434, 20.946], [5.783, 8.799, 17.083], [9.553, 4.304, 21.237], [9.554, 2.872, 22.764], [3.746, 5.024, 16.852], [9.796, 4.667, 19.056], [9.457, 3.383, 17.482], [2.554, 4.305, 21.237], [2.425, 9.832, 19.122], [2.561, 8.123, 22.758], [2.394, 8.684, 17.43], [9.561, 0.431, 22.716], [8.369, 2.148, 14.163], [2.623, 7.208, 18.908], [2.555, 2.873, 22.764], [2.561, 9.556, 21.233], [7.813, 0.458, 20.759], [4.309, 5.709, 20.751], [0.843, 4.818, 16.927], [0.806, 1.72, 22.336], [2.562, 0.432, 22.701], [4.099, 10.002, 17.237], [1.849, 10.421, 14.302], [7.566, 2.283, 17.288], [2.572, 3.376, 17.323], [6.058, 4.305, 21.238], [7.804, 3.18, 20.944], [0.805, 6.971, 22.336], [0.76, 2.277, 17.317], [0.709, 6.538, 14.654], [7.805, 5.708, 20.755], [0.929, 5.9, 18.697], [2.262, 2.604, 15.387], [9.424, 1.838, 18.824], [0.803, 0.462, 20.755], [6.062, 9.736, 18.941], [6.064, 9.557, 21.233], [4.248, 6.39, 14.785], [6.095, 2.942, 17.966], [0.806, 7.318, 17.188], [1.433, 0.673, 11.473], [6.126, 6.092, 15.455], [3.173, 8.105, 14.387], [0.749, 6.183, 16.096], [6.137, 6.964, 18.164], [5.346, 0.362, 14.179], [3.271, 3.025, 13.986], [6.971, 5.672, 18.145], [8.555, 9.547, 15.569], [4.529, 2.462, 17.328], [9.684, 6.831, 13.942], [9.493, 9.649, 13.636], [7.969, 2.604, 12.316], [5.443, 9.425, 15.148], [7.031, 0.669, 14.094], [9.57, 9.866, 19.105], [6.072, 1.717, 19.222], [9.686, 2.744, 15.59]]}, "run_times": ["melt and quench of 2 cells with the learned potential PET-MAD, 64 runs (164 atoms): 3,076 to 6,267 s each on 4 vCPUs (AMD EPYC).", "r²SCAN relaxation, 128 runs (164 atoms): 103 to 547 s each on 16 vCPUs (AMD EPYC, Intel Xeon).", "HSE06 single point, 4 runs (164 atoms): 415 to 1,285 s each on 16 vCPUs (AMD EPYC, Intel Xeon)."]}